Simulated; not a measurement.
{"material": "amorphous SiO₂/largely crystalline HfO₂ with an oxide layer of Ta, at 3.6×10¹⁴ cations/cm²", "family": "thinner and thicker dipole layers between amorphous silica and largely crystalline hafnia", "design": {"dopant": "Ta", "codopant": null, "share": 50, "cations": 4}, "added_cations_1e14_per_cm2": {"Ta": 3.63}, "method": "Learned potentials made this structure. NEP89 quenched the two films, and PET-MAD relaxed them, and then, with every mass set to 25 u, melted the middle of the stack at 5000 K, held it at 3200 K for 4.5 ps, cooled it to 1400 K in 9 ps and then to 100 K, and relaxed it. r²SCAN at 500 eV (PAW, Γ point, dipole correction) then relaxed it for up to 12 steps, towards 0.12 eV/Å. Atoms tagged 0 stayed where the potentials put them, and those tagged 2 moved as one body. The undoped stacks' and crystalline oxides' values were calculated beforehand in the DFT code, with the same PAW files. A threshold shift is the vacuum step of a blank, which is the same stack with a layer of HfO₂, less this stack's. The blank's layer has as many cations as this one. What HSE06 adds to the blank is taken from a blank with eight. No cell was tested for whether bonds still join the silica to the hafnia.", "check_against_measurements": "At this dose the method failed its check. With La, Al and Y, mean shifts from the blank were 0.165 V off, where predicting no shift gives 0.166, though the three came out in the measured order. From the stack with no layer, which wasn't the check's zero, they were 0.05 V off. The measured values were interpolated or scaled from other doses, and the other elements and quantities are unchecked at this one. Measured with Ta alone, in other stacks: about +0.1 V from a cap of unknown dose (Sato et al., VLSI Symposium 2008).", "limits": "There is no silicon channel, gate metal or fixed charge, and the layer was put at the interface by hand. The potentials have no explicit long-range electrostatics. PET-MAD's energies favour large dipoles more than r²SCAN's do, so it probably exaggerates differences between layers. The slab's free faces can set its gap. The melt's height is fixed by an assumed volume for each oxide, which the added thickness mostly repeats.", "note": "This is one small glass. Its step scatters from glass to glass by 0.6 to 1.2 V, depending on the layer, so only the mean of many is a prediction. A state's shares are as the DFT code divides it among the atoms, and another division would give other shares.", "zero_of_the_shifts": "The blank only adds HfO₂ to HfO₂, which should shift nothing, yet its vacuum step lies 0.21 ± 0.05 V from that of the stack with no layer, for an unknown cause. So the zero of these shifts is unsure by about that much, and those from the blank were mostly more negative than the measured ones.", "threshold_shift_of_all_cells_V": {"mean": -0.264, "standard_error": 0.068, "cells": 128, "mean_from_the_stack_with_no_layer": -0.051}, "r2SCAN": {"vacuum_step_hafnia_less_silica_eV": -0.062, "slab_gap_eV": 3.892, "highest_filled_state_shares": {"Si": 0.0, "O": 0.95, "Hf": 0.05, "Ta": 0.0}, "lowest_empty_state_shares": {"Si": 0.01, "O": 0.35, "Hf": 0.14, "Ta": 0.49}, "threshold_shift_V": -0.436, "largest_force_left_eV_per_angstrom": 0.103, "dopants": {"Ta": {"effective_coordination_number": 5.19, "oxygen_bond_angstrom": 1.964, "share_of_its_oxygens_on_Si": 0.21, "share_of_its_oxygens_on_Hf": 0.68}}, "Si_O_Si_bridges": 42, "oxygens_on_one_Si": 12, "O_O_bonds": 0}, "structure_from_the_learned_potentials": {"cell_angstrom": [10.5, 10.5, 29.0], "elements": "Si O O Si Si Si Si O O Si Si O Si O O O O O O Si O O Si O O O O Si O Si O Si O O O O O O Si O O O Si O Si O Si Si O Si O Si Si O O Si O O O O O O O Si O Si O O O O O O O O O O Hf O O O O O O Hf Hf O Hf Hf Hf Hf O Hf O O Hf Hf Hf O O O O O O Hf Hf O O O O O O O Hf O O Hf O O O O O Hf O Hf O O O O O O O Hf O Hf O Hf Hf O O O Hf O Hf Hf O O Ta Ta O O O O Ta O O O Ta O", "tags": "11100111110010101000110110011010100010101011100001110010100110110111010111121121121111111211121121112122112111212211122121112212122112112111221111111111111111", "positions_angstrom": [[9.424, 0.396, 12.925], [4.143, 4.291, 10.63], [3.36, 7.97, 11.448], [3.596, 3.694, 6.53], [5.059, 10.08, 8.35], [7.448, 4.448, 12.055], [2.748, 2.757, 15.604], [10.061, 9.565, 12.15], [9.836, 1.857, 12.472], [1.881, 7.312, 11.368], [6.963, 6.134, 8.117], [6.933, 4.547, 8.408], [10.11, 9.088, 10.58], [4.485, 0.013, 5.14], [5.902, 4.426, 12.538], [4.47, 0.942, 7.654], [10.053, 10.484, 14.347], [0.477, 1.61, 7.797], [4.698, 9.013, 7.202], [1.615, 8.083, 6.989], [1.938, 1.921, 14.494], [10.238, 5.843, 9.24], [4.222, 6.594, 6.483], [10.352, 4.146, 11.164], [7.724, 3.55, 10.742], [10.227, 4.294, 7.139], [6.672, 10.283, 8.516], [3.92, 9.485, 11.315], [1.666, 2.502, 11.788], [5.058, 1.201, 6.137], [8.305, 3.887, 13.28], [3.952, 9.093, 5.738], [10.041, 10.396, 9.64], [4.401, 7.62, 5.202], [2.312, 8.982, 5.78], [0.42, 6.954, 6.916], [3.36, 4.825, 13.164], [8.428, 6.353, 7.415], [4.259, 3.122, 9.501], [5.656, 6.439, 7.225], [0.994, 8.286, 10.433], [4.059, 3.789, 8.078], [2.972, 1.671, 11.479], [3.282, 1.904, 9.904], [7.14, 3.213, 9.289], [4.502, 2.638, 5.686], [7.608, 0.792, 7.618], [0.862, 3.185, 7.614], [8.03, 2.126, 8.489], [7.564, 7.314, 10.888], [5.656, 8.481, 15.117], [0.751, 4.881, 10.052], [9.959, 5.845, 7.656], [2.048, 3.235, 6.514], [8.878, 8.099, 10.364], [10.395, 0.1, 8.051], [6.779, 6.954, 9.513], [1.39, 3.783, 9.041], [3.802, 5.15, 5.882], [4.477, 9.689, 9.803], [2.749, 0.078, 11.632], [8.996, 0.065, 7.188], [0.53, 4.086, 13.636], [4.385, 3.999, 12.218], [0.916, 9.347, 7.79], [0.322, 3.133, 12.334], [5.736, 2.48, 9.552], [6.793, 8.246, 11.95], [6.688, 1.162, 6.302], [1.881, 5.838, 10.707], [2.917, 7.122, 7.398], [7.934, 5.965, 11.708], [7.822, 5.822, 15.333], [1.452, 3.585, 19.169], [9.492, 9.68, 18.956], [6.764, 0.272, 23.86], [1.294, 0.289, 15.538], [6.401, 4.542, 18.883], [8.694, 6.048, 22.22], [9.153, 7.542, 20.146], [4.688, 0.321, 17.265], [9.958, 4.008, 21.479], [4.531, 8.198, 17.882], [5.84, 9.826, 18.849], [10.193, 8.242, 14.322], [3.376, 10.171, 14.969], [2.051, 5.768, 14.28], [8.928, 0.788, 18.0], [0.212, 2.383, 20.528], [5.292, 5.848, 22.73], [1.051, 8.185, 19.532], [5.534, 2.364, 21.001], [9.6, 4.165, 16.677], [3.605, 9.44, 22.688], [7.456, 4.793, 17.267], [10.34, 5.942, 20.97], [7.631, 7.626, 21.514], [4.004, 10.295, 19.868], [4.97, 9.825, 12.505], [1.474, 0.804, 19.716], [6.676, 4.85, 23.704], [4.056, 2.43, 19.603], [0.396, 7.549, 21.984], [5.524, 9.891, 22.67], [0.824, 4.662, 17.622], [6.468, 8.21, 19.817], [7.438, 2.715, 21.77], [6.253, 6.063, 21.0], [8.29, 6.652, 17.753], [3.676, 7.6, 20.413], [2.016, 2.511, 21.605], [3.595, 5.564, 18.935], [2.768, 0.583, 21.433], [6.09, 7.919, 22.84], [9.406, 8.24, 16.283], [9.982, 7.641, 18.192], [0.056, 6.266, 14.848], [6.41, 0.304, 21.053], [4.65, 4.135, 21.707], [3.227, 7.095, 15.238], [3.538, 6.58, 23.232], [2.959, 4.147, 20.463], [6.868, 1.062, 18.031], [5.502, 6.37, 19.094], [8.573, 9.306, 22.131], [9.917, 0.84, 21.575], [9.371, 2.304, 19.074], [8.929, 2.435, 23.81], [1.311, 6.627, 17.422], [1.865, 5.674, 21.198], [4.485, 1.326, 22.256], [9.34, 4.683, 14.738], [1.264, 8.818, 15.173], [8.206, 0.964, 22.691], [2.418, 9.491, 17.391], [10.237, 9.3, 20.91], [8.331, 4.091, 22.905], [2.264, 1.917, 16.93], [7.067, 9.111, 17.323], [4.376, 2.653, 15.634], [2.488, 7.707, 21.988], [1.483, 9.638, 21.736], [2.95, 0.755, 18.394], [2.697, 7.584, 18.654], [10.202, 5.598, 18.981], [8.01, 8.381, 14.311], [5.868, 1.592, 16.254], [6.557, 9.454, 13.462], [1.258, 7.172, 12.875], [2.167, 4.297, 15.865], [6.38, 0.512, 14.895], [6.059, 6.331, 17.04], [3.865, 8.729, 15.914], [4.16, 2.371, 12.368], [7.829, 0.202, 12.786], [10.32, 0.871, 16.703], [7.423, 7.676, 16.179], [7.068, 3.047, 16.278]]}, "structure_after_r2SCAN": {"cell_angstrom": [10.5, 10.5, 29.0], "elements": "Si O O Si Si Si Si O O Si Si O Si O O O O O O Si O O Si O O O O Si O Si O Si O O O O O O Si O O O Si O Si O Si Si O Si O Si Si O O Si O O O O O O O Si O Si O O O O O O O O O O Hf O O O O O O Hf Hf O Hf Hf Hf Hf O Hf O O Hf Hf Hf O O O O O O Hf Hf O O O O O O O Hf O O Hf O O O O O Hf O Hf O O O O O O O Hf O Hf O Hf Hf O O O Hf O Hf Hf O O Ta Ta O O O O Ta O O O Ta O", "tags": "11100111110010101000110110011010100010101011100001110010100110110111010111121121121111111211121121112122112111212211122121112212122112112111221111111111111111", "positions_angstrom": [[9.466, 0.38, 12.965], [4.187, 4.327, 10.63], [3.405, 7.968, 11.461], [3.596, 3.694, 6.53], [5.059, 10.08, 8.35], [7.532, 4.456, 12.043], [2.836, 2.677, 15.672], [10.08, 9.572, 12.151], [9.886, 1.841, 12.506], [1.925, 7.307, 11.392], [6.963, 6.134, 8.117], [6.933, 4.547, 8.408], [10.148, 9.097, 10.587], [4.485, 0.013, 5.14], [5.979, 4.468, 12.512], [4.47, 0.942, 7.654], [10.113, 10.458, 14.375], [0.477, 1.61, 7.797], [4.698, 9.013, 7.202], [1.615, 8.083, 6.989], [2.043, 1.863, 14.535], [10.239, 5.829, 9.243], [4.222, 6.594, 6.483], [10.416, 4.151, 11.205], [7.785, 3.548, 10.73], [10.227, 4.294, 7.139], [6.672, 10.283, 8.516], [3.983, 9.477, 11.344], [1.725, 2.49, 11.822], [5.058, 1.201, 6.137], [8.384, 3.897, 13.272], [3.952, 9.093, 5.738], [10.069, 10.403, 9.642], [4.401, 7.62, 5.202], [2.312, 8.982, 5.78], [0.42, 6.954, 6.916], [3.446, 4.881, 13.174], [8.428, 6.353, 7.415], [4.282, 3.146, 9.513], [5.656, 6.439, 7.225], [1.038, 8.303, 10.471], [4.059, 3.789, 8.078], [3.045, 1.687, 11.518], [3.322, 1.925, 9.937], [7.16, 3.22, 9.294], [4.502, 2.638, 5.686], [7.608, 0.792, 7.618], [0.862, 3.185, 7.614], [8.03, 2.126, 8.489], [7.627, 7.308, 10.88], [5.739, 8.385, 15.165], [0.771, 4.887, 10.059], [9.959, 5.845, 7.656], [2.048, 3.235, 6.514], [8.925, 8.104, 10.338], [10.395, 0.1, 8.051], [6.803, 6.95, 9.521], [1.39, 3.783, 9.041], [3.802, 5.15, 5.882], [4.506, 9.694, 9.818], [2.844, 0.094, 11.685], [8.996, 0.065, 7.188], [0.612, 4.029, 13.685], [4.455, 4.045, 12.216], [0.916, 9.347, 7.79], [0.38, 3.116, 12.362], [5.755, 2.499, 9.566], [6.886, 8.213, 11.983], [6.688, 1.162, 6.302], [1.909, 5.852, 10.683], [2.917, 7.122, 7.398], [8.039, 5.957, 11.672], [7.898, 5.744, 15.368], [1.497, 3.386, 19.235], [9.55, 9.506, 19.028], [6.803, 0.065, 23.926], [1.358, 0.227, 15.549], [6.471, 4.434, 18.91], [8.733, 5.842, 22.286], [9.193, 7.345, 20.211], [4.746, 0.137, 17.328], [9.997, 3.801, 21.544], [4.584, 8.053, 17.975], [5.884, 9.669, 18.956], [10.238, 8.18, 14.376], [3.444, 10.098, 15.055], [2.131, 5.738, 14.347], [8.964, 0.573, 18.028], [0.255, 2.179, 20.598], [5.33, 5.642, 22.795], [1.1, 7.997, 19.596], [5.567, 2.168, 21.079], [9.692, 4.057, 16.694], [3.643, 9.233, 22.754], [7.511, 4.691, 17.299], [10.377, 5.739, 21.036], [7.669, 7.42, 21.579], [4.042, 10.134, 19.922], [5.04, 9.763, 12.548], [1.539, 0.623, 19.782], [6.715, 4.643, 23.769], [4.117, 2.25, 19.654], [0.435, 7.343, 22.05], [5.563, 9.684, 22.735], [0.898, 4.493, 17.687], [6.516, 8.034, 19.882], [7.477, 2.508, 21.836], [6.266, 5.878, 21.053], [8.361, 6.516, 17.797], [3.709, 7.413, 20.464], [2.055, 2.305, 21.67], [3.633, 5.381, 18.997], [2.807, 0.377, 21.498], [6.128, 7.712, 22.906], [9.465, 8.131, 16.338], [10.038, 7.48, 18.249], [0.117, 6.211, 14.86], [6.448, 0.097, 21.118], [4.689, 3.929, 21.772], [3.282, 7.053, 15.341], [3.576, 6.373, 23.297], [2.997, 3.96, 20.523], [6.896, 0.925, 18.149], [5.533, 6.225, 19.155], [8.611, 9.099, 22.197], [9.955, 0.633, 21.641], [9.432, 2.056, 19.124], [8.968, 2.229, 23.875], [1.355, 6.472, 17.462], [1.904, 5.468, 21.263], [4.523, 1.119, 22.322], [9.423, 4.62, 14.77], [1.309, 8.77, 15.188], [8.245, 0.758, 22.756], [2.482, 9.351, 17.462], [10.276, 9.098, 20.989], [8.369, 3.884, 22.97], [2.326, 1.819, 16.983], [7.146, 8.981, 17.414], [4.46, 2.554, 15.742], [2.526, 7.5, 22.053], [1.522, 9.432, 21.802], [2.994, 0.621, 18.45], [2.736, 7.422, 18.696], [10.28, 5.423, 19.035], [8.075, 8.328, 14.364], [5.934, 1.464, 16.363], [6.628, 9.397, 13.516], [1.333, 7.133, 12.905], [2.265, 4.219, 15.91], [6.474, 0.398, 15.006], [6.124, 6.225, 17.076], [3.961, 8.673, 16.013], [4.229, 2.419, 12.386], [7.868, 0.185, 12.86], [10.409, 0.701, 16.79], [7.478, 7.574, 16.225], [7.156, 2.9, 16.373]]}, "run_times": ["melt and quench of 2 cells with the learned potential PET-MAD, 64 runs (158 atoms): 1,997 to 5,531 s each on 4 vCPUs (AMD EPYC, Intel Xeon).", "r²SCAN relaxation, 128 runs (158 atoms): 118 to 1,079 s each on 16 vCPUs (AMD EPYC, Intel Xeon).", "HSE06 single point, 4 runs (158 atoms): 459 to 984 s each on 16 vCPUs (AMD EPYC, Intel Xeon)."]}